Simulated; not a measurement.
{"title": "Co-reactant's ligand exchange, on hydroxylated hexagonal La₂O₃(0001), with 10.0 OH per nm²: first Hf(NMe₂)₄ binds at O–H and loses NMe₂ as HNMe₂; and in this step H₂O replaces the grafted group's NMe₂ with OH, releasing HNMe₂", "sort": "co-reactant's ligand exchange", "process": "Steps of this sort occur in a co-reactant's half-cycle of atomic layer deposition. These molecules and this surface are one of many combinations that were calculated for comparison, and need not be a working process.", "equation": "O–Hf(NMe₂)₃* + H₂O → O–Hf(NMe₂)₂(OH)* + HNMe₂", "notation": "A star marks what is bound to the surface. The atoms before a grafted atom count the surface's hydrogens that its ligands have taken, and it may be bonded to more. NMe₂ is dimethylamido.", "surface": "hydroxylated hexagonal La₂O₃(0001), with 10.0 OH per nm², carrying the product of O–H* + Hf(NMe₂)₄ → O–Hf(NMe₂)₃* + HNMe₂. Its Hf atom is bonded to one O and two OH of the face's own", "molecules": ["Hf(NMe₂)₄, tetrakis(dimethylamido)hafnium (TDMAH)", "H₂O, water", "HNMe₂, dimethylamine"], "series": [{"series": "on several surfaces: first Hf(NMe₂)₄ binds at X–H and loses NMe₂ as HNMe₂; and in this step H₂O replaces the grafted group's NMe₂ with OH, releasing HNMe₂", "what_changes": "the surface", "here": "hydroxylated hexagonal La₂O₃(0001), with 10.0 OH per nm²"}, {"series": "on hydroxylated hexagonal La₂O₃(0001), with 10.0 OH per nm²: first M(NMe₂)₄ binds at O–H and loses NMe₂ as HNMe₂; and in this step H₂O replaces the grafted group's NMe₂ with OH, releasing HNMe₂", "what_changes": "the central atom M", "here": "Hf"}, {"series": "on hydroxylated hexagonal La₂O₃(0001), with 10.0 OH per nm²: first HfL₄ binds at O–H and loses L as HL; and in this step H₂O replaces the grafted group's L with OH, releasing HL", "what_changes": "the ligand L", "here": "NMe₂"}, {"series": "on hydroxylated hexagonal La₂O₃(0001), with 10.0 OH per nm²: first a precursor of Hf binds at O–H and loses NMe₂ as HNMe₂; and in this step H₂O replaces the grafted group's NMe₂ with OH, releasing HNMe₂", "what_changes": "the rest of the precursor", "here": "Hf(NMe₂)₄"}], "method": {"slab": "The slab was cut from the bulk crystal, with 2 layers of five planes, of which the lowest is held. Water was split on it, at places that were sought with the learned potential PET-MAD and ranked in r²SCAN+rVV10. Its top layer is an oxyhydroxide, with one OH in twelve buried. Its back is bare and relaxed. The cell has r²SCAN+rVV10's own lattice constants. The ending has many forms. This is the lowest that a search found in this cell, and an adsorbate may bring about a lower one. For this record DFT relaxed all but the 45 held atoms of the slab's 135 (HfLa₃₆C₆H₂₉N₃O₆₀), in a periodic cell of 11.79 by 11.79 Å at 120° (1.20 nm²) that is 30 Å high.", "dft": "Plane-wave PAW DFT in our DFT code, with a cutoff of 540 eV (around which the plane waves fade out), the Γ point alone, Gaussian smearing of 0.01 eV and a dipole correction. Each gas is one molecule in a box, at the same cutoff. Structures were converged on r²SCAN+rVV10's own forces, to 0.03 eV/Å unless a doubt says otherwise, by our optimiser, in which a learned potential only chooses the next point. Each energy is then a single point with a search for lower electronic states, magnetic ones included. The values in HSE06-D3(BJ), rev-vdW-DF2, RPBE and ωB97M-V are such single points on r²SCAN+rVV10's structures, and not those methods' own minima or saddles. RPBE has no dispersion term, so can put a state that dispersion binds, as it does a large adsorbed molecule, far too high.", "search": "Paths were searched with the potential PET-MAD (PET-MAD-S 1.6, learned from r²SCAN without spin), with D3(BJ) added. From 11 choices of reacting atoms it relaxed 215 poses with the bonds half made, tried to climb from 32 of them to saddles, and drove the bonds from 20 other starts, and found 15 paths, repeats included. The choices were of these sorts: at the grafted Hf, with the molecule's hydrogen going straight to the NMe₂; at the grafted Hf, with the molecule's proton passed on by an OH bonded to three La; at the grafted Hf, with the molecule's proton passed on by an OH bonded to one Hf and two La; at the grafted Hf, with the molecule's proton passed on by an OH bonded to one Hf and three La. A second learned potential made 179 further searches for saddles and relaxed 200 poses of the adsorbed gas. 3 of the lowest paths were then tried in DFT. The record gives one that runs downhill from the gas if there is one, and otherwise the lowest, preferring those without side reactions. Each saddle has a negative curvature in DFT, and was followed down on both sides. A lower path, or another reaction altogether, may exist. Any barrier between the gas and the path's start wasn't searched for in DFT.", "zero_point_terms": "They are harmonic, from the vibrations of 20 atoms at and around the reacting bonds, with all the others held. Each is for r²SCAN+rVV10's own states, and needn't suit a method whose value is between others.", "warnings": "The optimiser's points go through the program's interface for dynamics, which can warn of a trajectory's energy whenever the search jumps to an unrelated structure. A real change of electronic state at a given structure shows against its single point, and is then listed as a doubt."}, "known_errors": ["This sort of step missed our check against measurements. Against 4 measured apparent activation energies, of silanes with silica's OH and of water with Al–CH₃, with zero-point terms added, r²SCAN+rVV10 was off by 0.27 eV on average (31% of their mean size), and too low in 2. On the same structures the error was 0.26 eV (30%) in HSE06-D3(BJ), 0.28 eV (33%) in rev-vdW-DF2, 0.48 eV (56%) in RPBE. Of 5 differences over 0.3 eV between those cases, r²SCAN+rVV10 had the right sign in 3, and was off by 0.45 eV (55%) on average. One reference was measured in supercritical CO₂, and one is our slope through two measured rates. No barrier of a metal precursor, or on a nitride, was checked. As a rough test of energies, one molecule's ligand exchanges in r²SCAN+rVV10 released this share of a whole cycle's measured heat, which includes the film's condensation: 72% for Al₂O₃.", "In 97 random steps of this kind, searched with one potential, a second search with twice the tries found a path more than 0.1 eV lower, or one with no barrier, in 16, where barriers averaged 0.9 eV. Three slower ones hadn't ended, and neither search can find a mechanism that wasn't among its routes.", "On our structures, mostly of non-metals, VASP's single points repeated 133 of r²SCAN+rVV10's barriers to 0.008 eV on average (1% of their mean size), and 159 reaction energies to 0.012 eV (1%). A finer k-mesh moved such values by under 0.01 eV on average (under 1%), and by 0.17 eV at most.", "Energies are electronic ones, extrapolated to no smearing, with no zero-point, thermal or entropy terms and no spin–orbit coupling. They hold for this slab and coverage, and the slab's size wasn't varied for this case."], "doubts": ["Some of these results are doubtful; see the notes after them."], "reacting_bonds": {"site_and_mechanism": "at the grafted Hf, with the molecule's hydrogen going straight to the NMe₂", "bonds_to_form": ["H137–N110", "Hf108–O136"], "bonds_to_break": ["O136–H137"], "bonds_free_to_break_or_stay": ["Hf108–N110"]}, "outcome": "One saddle was found on the path. The path's largest rise is from the path's start to the products apart.", "values": [{"quantity": "barrier, for a later part of the step", "definition": "The energy of the saddle less that of the path's start.", "eV": {"r²SCAN+rVV10": 0.54, "HSE06-D3(BJ)": 0.68, "rev-vdW-DF2": 0.66, "RPBE": 0.92, "ωB97M-V": 0.48}, "agreement": "The slab's 4 methods with dispersion span 0.20 eV, or 37% of r²SCAN+rVV10's value.", "zero_point_term_to_add_eV": {"r²SCAN+rVV10": -0.02}}, {"quantity": "saddle's energy from the gas, for a later part of the step", "definition": "The energy of the saddle less that of the reactants apart. It's negative where the saddle lies below the gas's level.", "eV": {"r²SCAN+rVV10": -0.8, "HSE06-D3(BJ)": -0.67, "rev-vdW-DF2": -0.67, "RPBE": 0.0, "ωB97M-V": -0.72}, "agreement": "The slab's 4 methods with dispersion agree on the sign, and span 0.13 eV, or 16% of r²SCAN+rVV10's value.", "zero_point_term_to_add_eV": {"r²SCAN+rVV10": 0.16}}, {"quantity": "reverse barrier, for a part of the step", "definition": "The energy of the saddle less that of the path's end.", "eV": {"r²SCAN+rVV10": 0.01, "HSE06-D3(BJ)": -0.01, "rev-vdW-DF2": -0.01, "RPBE": 0.0, "ωB97M-V": 0.05}, "agreement": "The slab's 4 methods with dispersion lie on both sides of zero, and span 0.06 eV.", "zero_point_term_to_add_eV": {"r²SCAN+rVV10": -0.01}}, {"quantity": "largest rise", "definition": "Each method's own largest rise from one state to a later one, between the reactants and the products, among the states that it calculated. In r²SCAN+rVV10 it's from the path's start to the products apart.", "eV": {"r²SCAN+rVV10": 0.66, "HSE06-D3(BJ)": 0.72, "rev-vdW-DF2": 0.67, "RPBE": 0.92, "ωB97M-V": 0.53}, "agreement": "The slab's 4 methods with dispersion span 0.19 eV, or 29% of r²SCAN+rVV10's value.", "zero_point_term_to_add_eV": {"r²SCAN+rVV10": -0.1}}, {"quantity": "adsorption energy", "definition": "The energy of the adsorbed complex less that of the reactants apart. It's negative where the gas binds. The value includes a change of the surface's own, in which La75–O91 parted. Only places near the reacting sites were searched.", "eV": {"r²SCAN+rVV10": -0.93, "HSE06-D3(BJ)": -0.88, "rev-vdW-DF2": -0.81, "RPBE": -0.33, "ωB97M-V": -0.87}, "agreement": "The slab's 4 methods with dispersion agree on the sign, and span 0.12 eV, or 13% of r²SCAN+rVV10's value. RPBE, without dispersion, has the same sign as r²SCAN+rVV10.", "zero_point_term_to_add_eV": {"r²SCAN+rVV10": 0.08}}, {"quantity": "reaction energy", "definition": "The energy of the products apart less that of the reactants apart. It's negative where the step releases energy. The surface after was relaxed from this path's end, and may not be in its lowest form.", "eV": {"r²SCAN+rVV10": -0.68, "HSE06-D3(BJ)": -0.63, "rev-vdW-DF2": -0.68, "RPBE": -1.12, "ωB97M-V": -0.67}, "agreement": "The slab's 4 methods with dispersion agree on the sign, and span 0.05 eV, or 7% of r²SCAN+rVV10's value. RPBE, without dispersion, has the same sign as r²SCAN+rVV10.", "zero_point_term_to_add_eV": {"r²SCAN+rVV10": 0.08}}, {"quantity": "reaction energy before anything leaves", "definition": "The energy of the path's end less that of the reactants apart.", "eV": {"r²SCAN+rVV10": -0.81, "HSE06-D3(BJ)": -0.66, "rev-vdW-DF2": -0.66, "RPBE": 0.0, "ωB97M-V": -0.77}, "agreement": "The slab's 4 methods with dispersion agree on the sign, and span 0.15 eV, or 19% of r²SCAN+rVV10's value.", "zero_point_term_to_add_eV": {"r²SCAN+rVV10": 0.17}}, {"quantity": "desorption energy of what leaves", "definition": "The energy of the products apart less that of the path's end. It includes the surface's relaxation afterwards, and no barrier to it was searched for.", "eV": {"r²SCAN+rVV10": 0.13, "HSE06-D3(BJ)": 0.03, "rev-vdW-DF2": -0.02, "RPBE": -1.12, "ωB97M-V": 0.09}, "agreement": "The slab's 4 methods with dispersion lie on both sides of zero, and span 0.15 eV, or 115% of r²SCAN+rVV10's value. RPBE, without dispersion, has the opposite sign to r²SCAN+rVV10.", "zero_point_term_to_add_eV": {"r²SCAN+rVV10": -0.09}}], "notes": ["A separate search over sites and conformers found no product of this equation alone that lies more than 0.05 eV below this path's.", "No rate is given, since the barrier or the vibrations that were calculated don't support one."], "states": {"about": "All of these are r²SCAN+rVV10's, unless a key names another method. An atom's number is its place in the cell, and a bonded neighbour is any atom within about 1.3 times the sum of the covalent radii, which at a saddle can be a mere contact. Energies count from the surface before the step, with any arriving gas far away. An imaginary wavenumber is from DFT's curvature along a direction that the optimiser's model gave, so its size is a lower limit. Stiff vibrations are the harmonic ones above 1300 cm⁻¹, of the atoms around the reacting bonds alone. A slab's gap and edges are those of the whole thin slab at its k-points, surface states and underside included, so they aren't the material's own. Where a molecule has no bound empty level, its LUMO is a state of its box. The dipole is the whole cell's, and is positive where its positive end is on top.", "in_order": [{"state": "the surface before the step", "is": "a minimum", "lengths_Å": {"Hf108–N110": 2.15}, "bonded_neighbours_Å": {"Hf108": "O93 2.00, O100 2.21, O88 2.40, N128 2.09, N110 2.15, N119 2.17", "N110": "C111 1.43, C109 1.45, Hf108 2.15"}, "bader_charges_e": {"Hf108": 2.59, "N110": -1.25}, "gap_eV": {"r²SCAN+rVV10": 2.88, "HSE06-D3(BJ)": 3.61}, "band_edges_from_the_vacuum_eV": {"r²SCAN+rVV10": {"highest_filled": -4.39, "lowest_empty": -1.5}, "HSE06-D3(BJ)": {"highest_filled": -4.98, "lowest_empty": -1.37}}, "dipole_e_Å": 0.11}, {"state": "the arriving gas", "is": "a molecule of H₂O", "lengths_Å": {"O136–H137": 0.96}, "stiff_vibrations_per_cm": [1642, 3811, 3913], "bonded_neighbours_Å": {"O136": "H137 0.96, H138 0.96", "H137": "O136 0.96"}, "bader_charges_e": {"O136": -1.13, "H137": 0.57}, "homo_lumo_gap_eV": {"r²SCAN+rVV10": 7.22, "HSE06-D3(BJ)": 7.97}}, {"state": "the adsorbed complex", "is": "a minimum off the path, the lowest that was found with the gas whole, which may lie at another site", "energy_eV": -0.93, "lengths_Å": {"O136–H137": 0.96, "O136–La75": 2.68, "H138–O91": 1.53}, "bonded_neighbours_Å": {"La75": "O82 2.32, O69 2.41, O89 2.42, O70 2.48, O87 2.62, O65 2.67, O136 2.68", "O91": "H94 0.96, La76 2.51, La79 2.58", "O136": "H137 0.96, H138 1.03, La75 2.68", "H137": "O136 0.96", "H138": "O136 1.03"}, "bader_charges_e": {"La75": 2.13, "O91": -1.31, "O136": -1.25, "H137": 0.57, "H138": 0.64, "sum over the atoms from the gas": -0.04}, "gap_eV": {"r²SCAN+rVV10": 2.88, "HSE06-D3(BJ)": 3.59}, "dipole_e_Å": 0.1, "other_bonds_since_the_reactants": "La75–O136 formed, and La75–O91 parted"}, {"state": "the path's start", "is": "a minimum", "energy_eV": -1.34, "lengths_Å": {"H137–N110": 1.04, "Hf108–O136": 4.01, "O136–H137": 1.79, "Hf108–N110": 2.45}, "bonded_neighbours_Å": {"Hf108": "O93 1.95, O100 2.17, O88 2.20, N128 2.12, N119 2.13, N110 2.45", "N110": "H137 1.04, C109 1.47, C111 1.47, Hf108 2.45", "O136": "H138 0.96", "H137": "N110 1.04"}, "bader_charges_e": {"Hf108": 2.6, "N110": -1.15, "O136": -1.27, "H137": 0.46, "sum over the atoms from the gas": -0.29}, "gap_eV": {"r²SCAN+rVV10": 3.05, "HSE06-D3(BJ)": 3.76}, "dipole_e_Å": 0.31, "other_bonds_since_the_reactants": "La75–O91 and La80–O88 parted"}, {"state": "the saddle", "is": "a saddle", "energy_eV": -0.8, "lengths_Å": {"H137–N110": 1.02, "Hf108–O136": 2.72, "O136–H137": 2.06, "Hf108–N110": 2.59}, "angles_deg": {"O136–H137–N110": 128, "Hf108–N110–H137": 84, "H137–O136–Hf108": 66, "N110–Hf108–O136": 64}, "imaginary_wavenumber_per_cm": 40, "bonded_neighbours_Å": {"Hf108": "O93 1.95, O88 2.15, O100 2.18, O136 2.72, N128 2.11, N119 2.23, N110 2.59", "N110": "H137 1.02, C109 1.47, C111 1.47, Hf108 2.59", "O136": "H138 0.96, Hf108 2.72", "H137": "N110 1.02"}, "bader_charges_e": {"Hf108": 2.6, "N110": -1.09, "O136": -1.27, "H137": 0.39}, "gap_eV": {"r²SCAN+rVV10": 3.24, "HSE06-D3(BJ)": 3.91}, "dipole_e_Å": 0.5}, {"state": "the path's end", "is": "a minimum", "energy_eV": -0.81, "lengths_Å": {"H137–N110": 1.02, "Hf108–O136": 2.39, "O136–H137": 2.06, "Hf108–N110": 2.65}, "bonded_neighbours_Å": {"Hf108": "O93 1.97, O88 2.16, O100 2.22, O136 2.39, N128 2.12, N119 2.25, N110 2.65", "N110": "H137 1.02, C109 1.46, C111 1.46, Hf108 2.65", "O136": "H138 0.96, Hf108 2.39", "H137": "N110 1.02"}, "bader_charges_e": {"Hf108": 2.61, "N110": -1.08, "O136": -1.28, "H137": 0.38}, "gap_eV": {"r²SCAN+rVV10": 3.22, "HSE06-D3(BJ)": 3.88}, "dipole_e_Å": 0.51, "other_bonds_since_the_reactants": "La74–N119 formed"}, {"state": "the surface after the step", "is": "a minimum", "lengths_Å": {"Hf108–O136": 2.08}, "stiff_vibrations_per_cm": [3594, 3826, 3882], "bonded_neighbours_Å": {"Hf108": "O93 1.99, O136 2.08, O100 2.21, O88 2.35, N128 2.08, N119 2.17", "O136": "H138 0.96, Hf108 2.08"}, "bader_charges_e": {"Hf108": 2.63, "O136": -1.3}, "gap_eV": {"r²SCAN+rVV10": 3.09, "HSE06-D3(BJ)": 3.79}, "band_edges_from_the_vacuum_eV": {"r²SCAN+rVV10": {"highest_filled": -4.44, "lowest_empty": -1.35}, "HSE06-D3(BJ)": {"highest_filled": -5.04, "lowest_empty": -1.25}}, "dipole_e_Å": 0.18}, {"state": "the leaving gas", "is": "a molecule of C₂H₇N", "lengths_Å": {"H137–N110": 1.01}, "bonded_neighbours_Å": {"N110": "H137 1.01, C109 1.45, C111 1.45", "H137": "N110 1.01"}, "bader_charges_e": {"N110": -1.03, "H137": 0.34}, "homo_lumo_gap_eV": {"r²SCAN+rVV10": 5.15, "HSE06-D3(BJ)": 5.61}}]}, "structures": {"about": "Positions in Å of the reacting groups and the atoms that hold them, with the vacuum along +z. The slab is periodic in its plane, so two bonded atoms may be printed a cell apart. The minima and saddles are r²SCAN+rVV10's.", "the path's start": "O88 0.60 7.09 17.61; O93 1.59 9.85 17.32; O100 -1.18 9.34 17.64; Hf108 0.63 8.97 18.77; C109 -0.75 7.98 21.61; N110 -1.00 7.79 20.18; C111 -1.33 6.39 19.89; H112 0.10 7.37 21.93; H113 -0.51 9.02 21.81; H114 -1.62 7.69 22.21; H115 -1.64 6.30 18.85; H116 -2.15 6.04 20.53; H117 -0.47 5.74 20.05; N119 2.32 8.17 19.77; N128 0.19 10.75 19.84; O136 -3.36 8.76 19.05; H137 -1.87 8.30 19.92; H138 -3.97 9.13 19.70", "the saddle": "O88 -0.71 7.00 17.65; O93 1.14 9.70 17.48; O100 -1.47 9.79 17.38; Hf108 -0.07 8.77 18.70; C109 -0.08 7.58 22.01; N110 -0.81 7.39 20.76; C111 -1.36 6.03 20.67; H112 0.74 6.87 22.07; H113 0.34 8.59 22.03; H114 -0.72 7.44 22.89; H115 -2.09 5.98 19.87; H116 -1.87 5.74 21.60; H117 -0.56 5.31 20.48; N119 1.79 7.57 18.95; N128 -0.08 10.28 20.17; O136 -2.75 8.56 19.11; H137 -1.63 8.00 20.73; H138 -3.26 8.98 19.80", "the path's end": "O88 -0.71 6.98 17.63; O93 1.08 9.69 17.49; O100 -1.49 9.82 17.34; Hf108 -0.14 8.75 18.73; C109 0.10 7.52 22.11; N110 -0.67 7.30 20.88; C111 -1.20 5.94 20.81; H112 0.95 6.83 22.14; H113 0.49 8.53 22.12; H114 -0.50 7.34 23.01; H115 -1.90 5.87 19.97; H116 -1.74 5.67 21.73; H117 -0.39 5.23 20.66; N119 1.77 7.57 18.91; N128 -0.09 10.25 20.22; O136 -2.47 8.50 19.19; H137 -1.48 7.91 20.89; H138 -2.91 8.99 19.89"}, "notes_on_the_results": {"doubts": ["At the path's start O136–H137 parted already. No saddle was located for that, and one may lie higher.", "The barrier counts from the path's start, in which a bond has already changed, and which lies 0.41 eV below the whole adsorbed gas."]}, "run_times": ["search for the lowest product with the learned potential PET-MAD and D3(BJ), 2 runs (138 to 145 atoms): 954 to 1,039 s each on 16 vCPUs (AMD EPYC).", "first guesses at the step's saddles with the learned potential PET-MAD and D3(BJ), 2 runs (138 to 145 atoms): 973 to 1,669 s each on 16 vCPUs (AMD EPYC).", "relaxations with a learned potential, and not DFT, 3 runs (128 to 138 atoms): 39 to 61 s each on one shared H100.", "checks of the proposed structures with the learned potential PET-MAD and D3(BJ), 3 runs (138 to 145 atoms): 104 to 446 s each on 8 vCPUs (AMD EPYC, Intel Xeon).", "r²SCAN+rVV10 relaxation in our DFT code, with the learned potential PET-MAD choosing the steps, 17 runs (108 to 138 atoms): 58 to 337 s each on 16 vCPUs (AMD EPYC, Intel Xeon).", "r²SCAN+rVV10 single point in our DFT code, with a search for lower electronic states, 20 runs (108 to 138 atoms): 65 to 388 s each on 16 vCPUs (AMD EPYC, Intel Xeon, Intel Xeon 6975P-C).", "r²SCAN+rVV10 relaxation of a molecule in our DFT code, with the learned potential PET-MAD choosing the steps (37 atoms): 97 s on 16 vCPUs (AMD EPYC).", "r²SCAN+rVV10 single point of a molecule in our DFT code, with a search for lower electronic states (37 atoms): 53 s on 16 vCPUs (AMD EPYC).", "search for the step's paths with the learned potential PET-MAD and D3(BJ) (138 atoms): 7,351 s on 16 vCPUs (Intel Xeon).", "searches for saddles and their ends with a learned potential, and not DFT, 3 runs (138 atoms): 45 to 580 s each on one shared H100.", "turning groups about their bonds, with no energies: 4 s on 4 vCPUs (AMD EPYC).", "r²SCAN+rVV10 relaxation of a molecule in our DFT code, with the learned potential PET-MAD choosing the steps, 3 runs (3 to 10 atoms): 12 to 50 s each on 8 vCPUs (AMD EPYC, Intel Xeon).", "r²SCAN+rVV10 single point of a molecule in our DFT code, with a search for lower electronic states, 3 runs (3 to 10 atoms): 15 to 73 s each on 8 vCPUs (AMD EPYC, Intel Xeon).", "r²SCAN+rVV10 search for saddles and their ends in our DFT code, with the learned potential PET-MAD choosing the steps (138 atoms): 3,735 s on 16 vCPUs (Intel Xeon).", "rev-vdW-DF2 single point of a molecule in our DFT code, with a search for lower electronic states, 2 runs (3 to 10 atoms): 11 to 33 s each on 8 vCPUs (AMD EPYC, AMD EPYC 9755).", "RPBE single point of a molecule in our DFT code, with a search for lower electronic states, 2 runs (3 to 10 atoms): 6 to 19 s each on 8 vCPUs (AMD EPYC, AMD EPYC 9755).", "HSE06-D3(BJ) single point of a molecule in our DFT code, with a search for lower electronic states, 2 runs (3 to 10 atoms): 12 to 34 s each on 8 vCPUs (AMD EPYC, AMD EPYC 9755).", "ωB97M-V single point of a molecule in our DFT code, with a search for lower electronic states, 2 runs (3 to 10 atoms): 34 to 136 s each on 8 vCPUs (AMD EPYC, AMD EPYC 9755).", "rev-vdW-DF2 single point in our DFT code, with a search for lower electronic states, 2 runs (135 to 138 atoms): 74 to 130 s each on 16 vCPUs (AMD EPYC, Intel Xeon).", "RPBE single point in our DFT code, with a search for lower electronic states, 2 runs (135 to 138 atoms): 67 to 68 s each on 16 vCPUs (Intel Xeon).", "HSE06-D3(BJ) single point in our DFT code, with a search for lower electronic states (135 atoms): 564 s on 16 vCPUs (Intel Xeon).", "ωB97M-V single point in our DFT code, with a search for lower electronic states (135 atoms): 1,632 s on 16 vCPUs (Intel Xeon).", "rev-vdW-DF2 single points on 4 structures in our DFT code, with a search for lower electronic states (138 atoms): 351 s on 16 vCPUs (AMD EPYC).", "RPBE single points on 4 structures in our DFT code, with a search for lower electronic states (138 atoms): 611 s on 16 vCPUs (Intel Xeon).", "HSE06-D3(BJ) single points on 4 structures in our DFT code, with a search for lower electronic states (138 atoms): 3,040 s on 16 vCPUs (Intel Xeon).", "ωB97M-V single points on 4 structures in our DFT code, with a search for lower electronic states (138 atoms): 3,814 s on 16 vCPUs (AMD EPYC).", "r²SCAN+rVV10 force constants by finite differences in our DFT code, 6 runs (128 to 138 atoms): 1,012 to 4,077 s each on 16 vCPUs (AMD EPYC, Intel Xeon).", "r²SCAN+rVV10 force constants by finite differences in our DFT code, 2 runs (3 to 10 atoms): 35 to 260 s each on 8 vCPUs (AMD EPYC, AMD EPYC 9755).", "HSE06-D3(BJ) single point in our DFT code, with a search for lower electronic states (138 atoms): 16 s on one H100.", "ωB97M-V single point in our DFT code, with a search for lower electronic states (138 atoms): 33 s on one H100."]}